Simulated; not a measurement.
{"material": "amorphous SiO₂/largely crystalline HfO₂ with an oxide layer of 50% Li and 50% Ti", "family": "dipole layers between amorphous silica and largely crystalline hafnia", "design": {"dopant": "Li", "codopant": "Ti", "share": 50}, "added_cations_1e14_per_cm2": {"Li": 3.63, "Ti": 3.63}, "method": "Learned potentials made this structure. NEP89 quenched the two films, and PET-MAD relaxed them, and then, with every mass set to 25 u, melted the middle of the stack at 5000 K, held it at 3200 K for 4.5 ps, cooled it to 1400 K in 9 ps and then to 100 K, and relaxed it. r²SCAN at 500 eV (PAW, Γ point, dipole correction) then relaxed it for up to 12 steps, towards 0.12 eV/Å. Atoms tagged 0 stayed where the potentials put them, and those tagged 2 moved as one body. The undoped stacks' and crystalline oxides' values were calculated beforehand in the DFT code, with the same PAW files. A threshold shift is the vacuum step of a blank, which is the same stack with a layer of HfO₂, less this stack's.", "check_against_measurements": "This method missed its check: for six elements, differences between mean shifts were 0.32 V off, where 0.25 was allowed and predicting no change gives 0.44. That supports a large change's direction, and not its size. The other quantities are unchecked. No measured shift was compared for Li. Measured with Ti alone, in other stacks: about +0.25 V for 1 nm of its oxide (Maeng et al., Applied Physics Letters 96, 082905, 2010).", "limits": "There is no silicon channel, gate metal or fixed charge, and the layer was put at the interface by hand. The potentials have no explicit long-range electrostatics. PET-MAD's energies favour large dipoles more than r²SCAN's do, so it probably exaggerates differences between layers. The slab's free faces can set its gap. The melt's height is fixed by an assumed volume for each oxide, which the added thickness mostly repeats.", "note": "This is one small glass. Its step scatters from glass to glass by 0.6 to 1.2 V, depending on the layer, so only the mean of many is a prediction. A state's shares are as the DFT code divides it among the atoms, and another division would give other shares.", "zero_of_the_shifts": "The blank only adds HfO₂ to HfO₂, which should shift nothing, yet its vacuum step lies 0.26 ± 0.05 V from that of the stack with no layer, for an unknown cause. So the zero of these shifts is unsure by about that much, and those from the blank were mostly more negative than the measured ones.", "threshold_shift_of_all_cells_V": {"mean": -0.652, "standard_error": 0.075, "cells": 128, "mean_from_the_stack_with_no_layer": -0.387}, "r2SCAN": {"vacuum_step_hafnia_less_silica_eV": -0.861, "slab_gap_eV": 3.679, "highest_filled_state_shares": {"O": 0.95, "Si": 0.0, "Hf": 0.05, "Ti": 0.0, "Li": 0.0}, "lowest_empty_state_shares": {"O": 0.2, "Si": 0.01, "Hf": 0.03, "Ti": 0.77, "Li": 0.0}, "threshold_shift_V": -0.964, "largest_force_left_eV_per_angstrom": 0.143, "dopants": {"Li": {"effective_coordination_number": 2.9, "oxygen_bond_angstrom": 1.96, "share_of_its_oxygens_on_Si": 0.42, "share_of_its_oxygens_on_Hf": 0.5}, "Ti": {"effective_coordination_number": 4.11, "oxygen_bond_angstrom": 1.83, "share_of_its_oxygens_on_Si": 0.43, "share_of_its_oxygens_on_Hf": 0.43}}, "Si_O_Si_bridges": 44, "oxygens_on_one_Si": 9, "O_O_bonds": 0}, "structure_from_the_learned_potentials": {"cell_angstrom": [10.5, 10.5, 28.0], "elements": "O Si O O O O O O Si Si O O O Si O O O Si O O Si O O O Si Si O Si Si Si Si O O O O O O Si Si O Si O Si O O O O O Si Si O O O Si O O O Si O O Si O Si O O Si Si O O O O O Hf O O O Hf O O O O O O O O O Hf O Hf O O O O O O O Hf O O O O O Hf O Hf O O O Hf O Hf Hf Hf O O O Hf O Hf Hf O O O Hf Hf O Hf O Hf O O Hf O O O Hf O Hf Hf Hf O Hf O O O Ti O O O O O Li Li Ti Li O O Li Ti O Ti O", "tags": "110000110001111101010001101100011000100010010101110001001001010101101000212111222211222212122122111221111212222212121111211221222122111112122111111111111111111111", "positions_angstrom": [[9.524, 5.234, 9.657], [0.824, 1.074, 9.328], [7.84, 9.416, 5.679], [8.157, 5.403, 7.468], [1.144, 0.239, 5.926], [3.814, 4.537, 5.666], [6.397, 8.641, 10.127], [6.64, 0.881, 9.756], [5.002, 1.686, 6.202], [2.759, 5.348, 6.629], [5.724, 2.92, 5.456], [2.751, 2.246, 14.941], [4.388, 10.221, 10.24], [3.112, 0.061, 11.223], [9.962, 7.006, 11.945], [2.68, 9.474, 12.325], [7.448, 3.324, 8.977], [9.3, 6.661, 10.478], [1.737, 1.59, 8.048], [7.76, 9.6, 15.518], [8.158, 5.497, 5.841], [0.932, 2.723, 5.728], [3.029, 6.828, 6.048], [7.704, 6.464, 10.65], [9.814, 8.565, 12.584], [9.995, 9.21, 8.732], [9.751, 8.145, 9.919], [10.269, 1.189, 12.015], [6.322, 9.556, 6.245], [4.019, 7.942, 6.663], [8.679, 4.283, 8.519], [5.318, 6.009, 10.049], [8.845, 1.772, 12.49], [1.177, 5.092, 6.528], [6.14, 9.698, 7.863], [0.122, 8.522, 5.683], [10.128, 10.04, 11.881], [4.744, 5.787, 8.525], [5.435, 4.437, 5.91], [9.903, 0.354, 8.781], [6.274, 7.184, 10.763], [5.652, 0.36, 5.585], [0.051, 3.935, 6.306], [5.96, 7.283, 12.326], [9.838, 3.474, 7.7], [5.232, 3.134, 10.213], [8.956, 8.503, 7.719], [1.89, 0.165, 10.156], [2.192, 8.577, 13.6], [6.127, 2.334, 9.17], [4.578, 7.365, 8.1], [5.369, 8.294, 5.831], [9.338, 4.465, 5.352], [6.817, 8.022, 13.551], [8.583, 6.984, 5.441], [2.973, 9.179, 6.573], [0.195, 1.93, 10.581], [1.333, 9.26, 6.53], [5.412, 1.902, 7.747], [2.58, 3.799, 12.812], [9.041, 8.372, 6.097], [5.731, 9.078, 14.098], [1.845, 1.586, 6.428], [8.239, 8.629, 12.986], [5.596, 4.886, 7.472], [2.396, 2.247, 13.372], [5.837, 10.0, 9.455], [3.397, 1.702, 6.019], [0.487, 8.511, 13.744], [3.217, 5.222, 8.212], [0.969, 8.95, 8.086], [6.674, 5.241, 5.211], [6.469, 7.664, 22.362], [1.337, 5.857, 18.783], [10.425, 5.926, 22.736], [3.948, 4.21, 17.105], [8.265, 2.311, 17.388], [1.438, 9.344, 18.784], [2.367, 9.422, 22.783], [5.172, 9.413, 22.732], [2.686, 4.166, 20.959], [10.466, 4.177, 20.772], [4.076, 2.275, 18.856], [9.347, 2.45, 19.123], [2.368, 5.916, 22.777], [7.941, 0.667, 20.971], [6.467, 0.665, 22.359], [7.613, 9.418, 22.789], [0.182, 4.135, 18.681], [10.472, 0.668, 20.775], [6.63, 2.672, 18.565], [10.417, 2.429, 22.726], [2.691, 0.667, 20.968], [1.289, 3.976, 16.914], [5.222, 7.658, 20.774], [7.944, 7.671, 20.978], [2.72, 5.936, 17.284], [4.027, 5.91, 19.112], [4.647, 10.456, 16.704], [5.215, 4.163, 20.766], [2.361, 2.421, 22.778], [8.725, 2.612, 15.334], [5.422, 0.606, 18.571], [1.508, 7.646, 16.987], [2.854, 9.289, 17.093], [10.474, 7.683, 20.783], [6.556, 5.814, 18.886], [7.938, 4.173, 20.966], [3.806, 5.916, 21.249], [7.608, 2.418, 22.777], [9.056, 5.921, 21.262], [1.218, 4.17, 22.356], [2.656, 2.532, 17.074], [5.221, 0.66, 20.771], [2.649, 7.091, 13.099], [5.17, 5.909, 22.728], [5.401, 7.684, 18.661], [9.406, 9.342, 19.147], [0.25, 7.674, 18.664], [8.02, 6.034, 17.538], [5.166, 2.416, 22.725], [1.387, 2.443, 18.83], [6.938, 0.722, 17.139], [1.224, 7.671, 22.366], [1.218, 0.67, 22.36], [2.147, 5.641, 15.294], [3.807, 9.417, 21.254], [7.613, 5.914, 22.787], [9.051, 2.422, 21.252], [6.873, 7.702, 17.258], [10.423, 9.429, 22.746], [3.802, 2.417, 21.248], [4.081, 9.444, 19.028], [9.194, 4.266, 17.249], [6.621, 9.469, 18.954], [0.442, 0.617, 18.69], [4.693, 5.299, 14.247], [6.464, 4.166, 22.354], [8.105, 9.407, 17.513], [9.06, 9.422, 21.266], [2.692, 7.669, 20.971], [5.307, 4.186, 18.612], [1.928, 0.64, 17.136], [9.304, 5.985, 19.151], [6.713, 4.732, 16.438], [2.948, 5.438, 13.787], [4.059, 7.521, 17.138], [3.292, 1.454, 12.13], [6.363, 1.375, 14.349], [0.894, 1.623, 13.118], [7.213, 6.777, 14.538], [3.761, 3.117, 11.26], [10.289, 3.801, 15.716], [6.147, 10.371, 15.368], [0.206, 7.906, 15.635], [7.072, 4.02, 13.375], [9.39, 7.647, 17.097], [6.41, 4.296, 11.165], [7.778, 2.37, 13.852], [2.637, 9.118, 15.03], [6.396, 5.16, 14.696], [9.496, 0.636, 17.293]]}, "structure_after_r2SCAN": {"cell_angstrom": [10.5, 10.5, 28.0], "elements": "O Si O O O O O O Si Si O O O Si O O O Si O O Si O O O Si Si O Si Si Si Si O O O O O O Si Si O Si O Si O O O O O Si Si O O O Si O O O Si O O Si O Si O O Si Si O O O O O Hf O O O Hf O O O O O O O O O Hf O Hf O O O O O O O Hf O O O O O Hf O Hf O O O Hf O Hf Hf Hf O O O Hf O Hf Hf O O O Hf Hf O Hf O Hf O O Hf O O O Hf O Hf Hf Hf O Hf O O O Ti O O O O O Li Li Ti Li O O Li Ti O Ti O", "tags": "110000110001111101010001101100011000100010010101110001001001010101101000212111222211222212122122111221111212222212121111211221222122111112122111111111111111111111", "positions_angstrom": [[9.57, 5.156, 9.635], [0.817, 1.052, 9.279], [7.84, 9.416, 5.679], [8.157, 5.403, 7.468], [1.144, 0.239, 5.926], [3.814, 4.537, 5.666], [6.194, 8.683, 10.288], [6.635, 0.871, 9.761], [5.002, 1.686, 6.202], [2.759, 5.348, 6.629], [5.724, 2.92, 5.456], [2.838, 1.939, 14.597], [4.288, 10.287, 9.94], [3.058, -0.082, 10.984], [9.911, 6.809, 11.828], [2.783, 9.256, 12.03], [7.448, 3.324, 8.977], [9.307, 6.616, 10.339], [1.737, 1.59, 8.048], [7.466, 8.973, 14.941], [8.158, 5.497, 5.841], [0.932, 2.723, 5.728], [3.029, 6.828, 6.048], [7.72, 6.638, 10.12], [9.863, 8.453, 12.324], [9.995, 9.21, 8.732], [9.855, 8.15, 9.941], [10.219, 1.127, 11.861], [6.322, 9.556, 6.245], [4.019, 7.942, 6.663], [8.679, 4.283, 8.519], [5.304, 5.976, 10.049], [8.711, 1.625, 12.082], [1.177, 5.092, 6.528], [6.14, 9.698, 7.863], [0.122, 8.522, 5.683], [10.19, 9.992, 11.749], [4.744, 5.787, 8.525], [5.435, 4.437, 5.91], [9.903, 0.354, 8.781], [6.323, 7.145, 10.726], [5.652, 0.36, 5.585], [0.051, 3.935, 6.306], [6.329, 6.886, 12.299], [9.838, 3.474, 7.7], [5.163, 3.109, 10.139], [8.956, 8.503, 7.719], [1.777, -0.006, 10.018], [2.245, 8.309, 13.231], [6.132, 2.324, 9.161], [4.578, 7.365, 8.1], [5.369, 8.294, 5.831], [9.338, 4.465, 5.352], [7.034, 7.901, 13.607], [8.583, 6.984, 5.441], [2.973, 9.179, 6.573], [0.289, 1.946, 10.522], [1.333, 9.26, 6.53], [5.412, 1.902, 7.747], [2.523, 3.616, 12.508], [9.041, 8.372, 6.097], [5.574, 8.736, 13.682], [1.845, 1.586, 6.428], [8.304, 8.524, 12.71], [5.596, 4.886, 7.472], [2.327, 2.086, 13.105], [5.815, 10.0, 9.437], [3.397, 1.702, 6.019], [0.57, 8.325, 13.436], [3.217, 5.222, 8.212], [0.969, 8.95, 8.086], [6.674, 5.241, 5.211], [6.374, 7.214, 21.814], [1.252, 5.419, 18.257], [10.33, 5.476, 22.187], [3.864, 3.802, 16.615], [8.17, 1.864, 16.815], [1.324, 8.944, 18.34], [2.272, 8.972, 22.234], [5.077, 8.963, 22.183], [2.59, 3.716, 20.41], [10.371, 3.728, 20.224], [3.984, 1.861, 18.389], [9.239, 1.993, 18.556], [2.272, 5.466, 22.228], [7.846, 0.218, 20.423], [6.372, 0.215, 21.81], [7.518, 8.968, 22.24], [0.085, 3.705, 18.128], [10.377, 0.219, 20.227], [6.51, 2.174, 17.971], [10.322, 1.979, 22.178], [2.596, 0.217, 20.419], [1.239, 3.536, 16.405], [5.127, 7.209, 20.225], [7.849, 7.222, 20.429], [2.648, 5.519, 16.796], [3.959, 5.478, 18.58], [4.463, 10.252, 16.237], [5.12, 3.714, 20.217], [2.266, 1.971, 22.229], [8.53, 2.211, 14.784], [5.382, 0.227, 18.05], [1.468, 7.27, 16.552], [2.758, 8.899, 16.705], [10.379, 7.233, 20.234], [6.503, 5.339, 18.317], [7.843, 3.723, 20.417], [3.71, 5.466, 20.7], [7.513, 1.968, 22.229], [8.961, 5.472, 20.713], [1.122, 3.72, 21.807], [2.605, 2.088, 16.674], [5.126, 0.21, 20.222], [2.59, 6.84, 12.599], [5.075, 5.459, 22.179], [5.327, 7.235, 18.147], [9.289, 8.899, 18.585], [0.147, 7.25, 18.136], [7.961, 5.603, 16.928], [5.071, 1.967, 22.176], [1.277, 2.01, 18.353], [6.861, 0.248, 16.49], [1.128, 7.222, 21.817], [1.123, 0.22, 21.812], [1.864, 5.42, 14.825], [3.712, 8.967, 20.706], [7.518, 5.465, 22.238], [8.956, 1.972, 20.704], [6.813, 7.27, 16.823], [10.328, 8.98, 22.198], [3.707, 1.968, 20.699], [4.008, 9.013, 18.491], [9.117, 3.803, 16.67], [6.546, 9.094, 18.395], [0.308, 0.198, 18.146], [4.549, 5.246, 14.025], [6.368, 3.716, 21.805], [8.011, 8.962, 16.952], [8.965, 8.972, 20.718], [2.597, 7.219, 20.422], [5.241, 3.767, 18.081], [1.772, 0.218, 16.625], [9.215, 5.543, 18.575], [6.594, 4.3, 15.888], [2.85, 5.254, 13.415], [4.0, 7.102, 16.642], [3.156, 1.299, 11.876], [6.137, 1.019, 13.802], [0.744, 1.627, 13.037], [7.424, 6.455, 14.412], [3.552, 2.976, 10.926], [10.276, 3.283, 15.119], [5.833, 10.082, 14.874], [0.304, 7.134, 15.089], [6.83, 3.799, 12.924], [9.337, 7.211, 16.52], [6.115, 4.317, 11.167], [7.511, 2.118, 13.353], [2.78, 8.724, 14.655], [6.306, 4.999, 14.249], [9.379, 0.192, 16.704]]}, "run_times": ["melt and quench of 2 cells with the learned potential PET-MAD, 64 runs (162 atoms): 2,114 to 5,623 s each on 4 vCPUs (AMD EPYC, Intel Xeon).", "r²SCAN relaxation, 128 runs (162 atoms): 72 to 1,006 s each on 16 vCPUs (AMD EPYC, Intel Xeon).", "HSE06 single point, 4 runs (162 atoms): 407 to 1,090 s each on 16 vCPUs (AMD EPYC, Intel Xeon)."]}